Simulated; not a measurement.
{"formula": "Ag2GeO3", "space_group": "P2_12_12_1", "property": "band gap under pressure", "method": {"name": "r²SCAN, from cells of slightly less and more volume with the shape and atoms relaxed, at 0 K", "program": "dft", "known_error": "In our tests of r²SCAN on nine mostly stiff crystals without moments, the gap's dE/d ln V was on average 1.0 eV from the measured one and its dE/dP 7 meV per GPa, though a soft crystal's error per GPa can be many times that."}, "notes": ["The remaining notes are on the crystal's structure and ground state.", "r²SCAN puts Cu's and Ag's filled d levels too high, so such a compound's gap is typically 0.8 to 1.5 eV too narrow, and can close."], "caution": "Some of these results are doubtful; see the notes after them.", "structure": {"cell": {"a": 4.655, "b": 6.989, "c": 10.562}, "sites": [["Ag", "4a", 0.0176, 0.1038, 0.2732], ["Ag", "4a", 0.0906, 0.129, 0.6245], ["Ge", "4a", 0.0195, 0.6319, 0.5646], ["O", "4a", 0.1507, 0.9154, 0.9592], ["O", "4a", 0.1947, 0.6435, 0.7108], ["O", "4a", 0.2277, 0.3279, 0.9404]], "relaxed_in": "r²SCAN", "starting_structure": "a calculated one from the Materials Project"}, "values": {"gap_slope_with_pressure_meV_per_GPa": null, "gap_slope_with_log_volume_eV": null, "least_direct_gap_slope_with_log_volume_eV": null, "hydrostatic_bulk_modulus_GPa": 86.8}, "ground_state": {"method": "r²SCAN", "program": "dft", "energy_above_hull_meV_per_atom": 15, "band_gap_eV": 0.43, "magnetic_order": "none"}, "notes_on_the_results": {"notes": ["With 2% less and more volume (steps of 0.02 in ln V), and the shape and atoms relaxed, the pressure changes by +1.82 and −1.65 GPa, which is a bulk modulus of 86.8 GPa. Each 1% of volume changes a by 0.11%, b by 0.69% and c by 0.20%.", "The r²SCAN gap changes by −16 meV when squeezed and by +30 meV when stretched. Those make no single slope. The squeezed side alone gives a dE/d ln V of 0.79 eV and the stretched side 1.51, and neither counts as a result.", "The least direct gap changes by −9 meV when squeezed and by +27 meV when stretched. Those make no single slope. The squeezed side alone gives a dE/d ln V of 0.44 eV and the stretched side 1.36, and neither counts as a result."]}, "run_times": {"this_property": ["r²SCAN relaxation in a fixed cell, 8 runs (24 atoms, 120 k-points): from 27 s (2 steps) to 2.6 min (8 steps) on 16 vCPUs (AMD EPYC), summing to 8.9 min.", "r²SCAN single point with band energies, 3 runs (24 atoms): from 14 s (60 k-points, bands at 31 k-points) to 20 s (105 k-points, bands at 42 k-points) on 16 vCPUs (AMD EPYC), summing to 51 s.", "Together these used 2.6 vCPU-hours."]}}